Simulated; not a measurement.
{"subject": "Diffusion of one Ag adatom on Rh(111)", "series": ["Adatoms on Rh(111), in which the adatom changes", "Ag adatoms on metals' close-packed faces, in which the substrate's metal changes"], "substrate": "The cell has Rh₆₄ and one adatom, in 10.69 × 10.69 Å at 60°, and is 22.1 Å high. It was cut from the fcc crystal (a = 3.780 Å in PBEsol), with close-packed rows along x, and its lowest 32 atoms are held. The clean slab was relaxed in each semilocal method, also from one random shake, which found nothing lower by over 0.02 eV. No other reconstruction was tried, whatever the real face does.", "method": {"PBEsol": "Plane-wave PAW in the DFT code, with a cutoff of 420 eV (the middle of a smooth one), 3 × 3 k-points centred on Γ, Gaussian smearing of 0.15 eV extrapolated to zero, and a dipole correction. Sites and saddles were run without spin, unless a test of each found a lower magnetic state. Each site and saddle is converged to 0.03 eV/Å on DFT's own forces, and each saddle's DFT curvature along its path is negative or nearly zero, unless a doubt says otherwise. Forces had an SCF tolerance of 1e-6 eV an atom, which is looser than the default. Each energy had the default, and the program's search for lower electronic states. In a magnetic slab that search keeps the order of the slab's moments.", "r²SCAN+rVV10": "Converged in the same way at its own lattice constant (+0.2%), with a cutoff of 450 eV. Its points began at PBEsol's, and it had no search of its own for other sites or paths.", "RPBE": "Converged in the same way at its own lattice constant (+1.9%), with a cutoff of 420 eV. Its points began at PBEsol's, and it had no search of its own for other sites or paths.", "search": "The learned potential PET-MAD-S v1.6.0, corrected to this case's 11 PBEsol points, proposed the structures. From 6 unlike places it found 2 sites and traced 1 path between sites, and 4 exchanges with one surface atom, of which DFT followed the lowest if it came within about 0.6 eV of the hops. Every energy here is DFT's, but which sites a saddle joins, and the stability of each point in other directions, rest on that corrected potential. An exchange that DFT didn't follow can still end far below the adatom's lowest site.", "left_out": "The energies have no zero-point or thermal part, and no spin–orbit coupling. The cell is neutral, and the surface has no defects but those named."}, "known_errors": ["Against 87 measured barriers on flat faces, mostly of metals, r²SCAN+rVV10's median error is 26% (0.08 eV), more often too high than too low, which misses our mark of 20%. Between cases that share an adatom or a substrate and differ by over 0.1 eV, it has the right order in 169 of 186 pairs, with a mean error of 47% of the mean difference. The measurements have errors too, and those of different laboratories sometimes differ severalfold. On the 67 that all three have, the median errors are 25% in r²SCAN+rVV10, 26% in PBEsol and 19% in RPBE.", "Against 26 measured adsorption energies of metal atoms, nearly all on metals, r²SCAN+rVV10's median error is 26% (0.53 eV; always guessing the measured median gives 15%), and it binds too strongly in 21. That misses our mark of 10%.", "A harder search from other starts, begun on another potential, was made for 24 random cases of this sort. It changed none of 31 barriers by over 0.03 eV, and 2 more had a value in only one of the searches. Rearranged structures are only met by chance, and it met one over 0.1 eV below the usual search's lowest in 1 of those cases. In one its lowest site was 1.6 eV (20%) higher.", "In 15 random cases on flat metals, two more layers with a finer k-mesh and more vacuum changed barriers by a mean of 0.01 eV (2% of their mean size) and at most 0.03 eV, and adsorption energies by a mean of 0.04 eV (1% or less of their mean size) and at most 0.14 eV. In 1 case the larger cell gave no barrier. In one more the two cells' lowest sites were unlike structures, 2.8 eV apart.", "In 11 random cases on flat metals, a wider cell changed barriers by a mean of 0.01 eV (3% of their mean size) and at most 0.07 eV, and adsorption energies by a mean of 0.04 eV (1% of their mean size) and at most 0.11 eV. In one more the two cells' lowest sites were unlike structures, 1.1 eV apart."], "meanings": "An adsorption energy is from the clean slab and the free atom, and is negative where the atom binds. A barrier for hopping is the highest saddle on the lowest route that was found from the adatom's lowest site to a copy of it, less that site's energy. A structure counts as rearranged, and not as a site, if an atom of the slab has left its place, or if the adatom lies over 2 Å below where it would touch the slab from above (by covalent radii).", "doubts": ["Some of these results are doubtful; see the notes after them."], "energies_eV": {"barrier for hopping, in the easiest direction": {"PBEsol": 0.092, "r²SCAN+rVV10": 0.086, "RPBE": 0.068}, "adsorption energy": {"PBEsol": -2.789, "r²SCAN+rVV10": -2.864, "RPBE": -1.967}}, "agreement_between_methods": ["The barrier for hopping spans 0.024 eV among these 3 methods, or 29% of their mean size.", "The adsorption energy spans 0.897 eV among these 3 methods, or 35% of their mean size.", "They agree on the sign of each energy that more than one of them gives."], "rates_per_second": {"about": "At 25, 100, 250 and 400 °C, for crossing one copy of that saddle from the site that its barrier counts from, by transition-state theory with no tunnelling or recrossing. Every method takes PBEsol's prefactors, which treat the adatom alone, on a held slab, as a quantum harmonic oscillator. The prefactors haven't been checked against measurements, and an error of 0.1 eV in a barrier changes a rate 49-fold at 25 °C and 5.6-fold at 400 °C.", "hopping, in the easiest direction": {"prefactor": "1.3e12, 1.3e12, 1.3e12, 1.3e12 (from vibrations of 1.7, 1.7 and 4.3 THz at the site, and 2.3 and 4.3 THz across the saddle)", "note": "The barrier is under 3 kT from 25 °C in RPBE, and from 100 °C in PBEsol and r²SCAN+rVV10. The motion is then no longer by separate hops, and the rate is only a scale.", "PBEsol": "3.6e10, 7.4e10, 1.7e11, 2.6e11", "r²SCAN+rVV10": "4.5e10, 8.9e10, 1.9e11, 2.9e11", "RPBE": "9.1e10, 1.6e11, 2.9e11, 4.0e11", "fastest_over_slowest": "2.5, 2.1, 1.7, 1.5"}}, "routes_in_PBEsol": {"barrier for hopping, in the easiest direction": "Routes of this height span the whole plane. On the corrected potential one of them has 2 moves, of 1.5 and 1.5 Å, and advances by (-1.3, -2.3) Å."}, "sites_and_saddles_in_PBEsol": {"lowest site": {"place": "an fcc hollow (above no atom of the second layer)", "nearest_neighbours_A": "3 Rh at 2.68", "height_over_the_clean_slab's_outermost_atom_A": 2.17, "most_displaced_atom_of_the_slab": "Rh, by 0.03 Å", "adatom's_Bader_charge_e": 0.12, "adatom's_Hirshfeld_moment_muB": 0.0, "change_in_the_work_function_eV": -0.52, "atoms_around_the_adatom_A": "Ag 0.00 0.00 0.00; Rh -1.36 -0.79 -2.17; Rh 1.36 -0.79 -2.17; Rh 0.00 1.58 -2.17; Rh 0.00 -3.09 -2.16; Rh -2.67 1.54 -2.16; Rh 2.67 1.54 -2.16"}, "saddle of the hop": {"energy_over_the_lowest_site_eV": 0.092, "place": "a bridge", "nearest_neighbours_A": "2 Rh at 2.61, 1 Rh at 3.13", "height_over_the_clean_slab's_outermost_atom_A": 2.2, "most_displaced_atom_of_the_slab": "Rh, by 0.05 Å", "adatom's_Bader_charge_e": 0.13, "adatom's_Hirshfeld_moment_muB": 0.0, "change_in_the_work_function_eV": -0.53, "adatom's_rough_share_of_the_motion_along_the_path": 0.99, "atoms_around_the_adatom_A": "Ag 0.00 0.00 0.00; Rh 0.73 1.18 -2.22; Rh -0.66 -1.22 -2.22; Rh -1.95 1.13 -2.16; Rh 2.04 -1.18 -2.17; Rh -3.31 -1.18 -2.20; Rh -0.63 3.46 -2.20; Rh 0.71 -3.50 -2.20; Rh 3.39 1.14 -2.20"}, "other site 1": {"energy_over_the_lowest_site_eV": 0.028, "place": "an hcp hollow (above an atom of the second layer)", "nearest_neighbours_A": "3 Rh at 2.69", "height_over_the_clean_slab's_outermost_atom_A": 2.19, "most_displaced_atom_of_the_slab": "Rh, by 0.03 Å", "adatom's_Bader_charge_e": 0.13, "adatom's_Hirshfeld_moment_muB": 0.0, "change_in_the_work_function_eV": -0.52, "atoms_around_the_adatom_A": "Ag 0.00 0.00 0.00; Rh 0.00 -1.57 -2.18; Rh 1.36 0.79 -2.18; Rh -1.36 0.79 -2.18; Rh 2.68 -1.55 -2.18; Rh -2.68 -1.55 -2.18; Rh 0.00 3.09 -2.18"}}, "clean_surface": {"work_function_eV": {"PBEsol": 5.29, "r²SCAN+rVV10": 5.21, "RPBE": 4.95}, "top_layer's_d_band_centre_from_the_Fermi_level_eV": {"PBEsol": {"Rh": -1.87}}, "largest_Hirshfeld_moment_of_an_atom_muB": {"PBEsol": 0.0, "r²SCAN+rVV10": 0.5, "RPBE": 0.0}}, "free_atom": {"moment_muB": {"PBEsol": 1.0, "r²SCAN+rVV10": 1.0, "RPBE": 1.0}}, "notes_on_the_results": {"doubts": ["The clean slab is magnetic in r²SCAN+rVV10 (up to 0.50 μB on an atom), but not in PBEsol and RPBE. That magnetism may be an error of the functional, which its values then carry."]}, "run_times": ["r²SCAN+rVV10 relaxation of a bulk metal in the DFT code (1 atoms): 9 s on 8 vCPUs (AMD EPYC).", "r²SCAN+rVV10 relaxation of a clean slab (64 atoms): 1,197 s on 16 vCPUs (AMD EPYC).", "PBEsol relaxation of a bulk metal in the DFT code (1 atoms): 8 s on 8 vCPUs (AMD EPYC).", "PBEsol relaxation of a clean slab, 2 runs (64 atoms): 31 to 162 s each on 16 vCPUs (AMD EPYC).", "search for sites and paths on the learned potential PET-MAD-S v1.6.0 (65 atoms): 168 s on 8 vCPUs (AMD EPYC).", "PBEsol single points that steer the search in the DFT code, 2 runs (65 atoms): 41 to 148 s each on 16 vCPUs (AMD EPYC 9755).", "search for sites and paths on the learned potential PET-MAD-S v1.6.0, corrected to the DFT points so far, 2 runs (65 atoms): 108 to 442 s each on 8 vCPUs (AMD EPYC, Intel Xeon).", "PBEsol points that settle a minimum, and its search for lower states, in the DFT code, 2 runs (65 atoms): 457 to 544 s each on 16 vCPUs (Intel Xeon).", "PBEsol points that settle a saddle, and its search for lower states, in the DFT code (65 atoms): 335 s on 16 vCPUs (AMD EPYC).", "PBEsol single point of a clean slab, with the search for lower states, in the DFT code (64 atoms): 168 s on 16 vCPUs (AMD EPYC).", "PBEsol states of a free atom in the DFT code (1 atoms): 9 s on 8 vCPUs (AMD EPYC).", "PBEsol single points for the adatom's vibrations in the DFT code, 2 runs (65 atoms): 172 to 392 s each on 16 vCPUs (AMD EPYC 9755, Intel Xeon).", "r²SCAN+rVV10 single point of a clean slab, with the search for lower states, in the DFT code (64 atoms): 282 s on 16 vCPUs (AMD EPYC).", "r²SCAN+rVV10 states of a free atom in the DFT code (1 atoms): 28 s on 8 vCPUs (AMD EPYC).", "r²SCAN+rVV10 points that settle a minimum, and its search for lower states, in the DFT code, 2 runs (65 atoms): 719 to 720 s each on 16 vCPUs (Intel Xeon).", "r²SCAN+rVV10 points that settle a saddle, and its search for lower states, in the DFT code (65 atoms): 457 s on 16 vCPUs (AMD EPYC).", "RPBE relaxation of a bulk metal in the DFT code (1 atoms): 8 s on 8 vCPUs (AMD EPYC).", "RPBE relaxation of a clean slab, 2 runs (64 atoms): 42 to 255 s each on 16 vCPUs (AMD EPYC).", "RPBE single point of a clean slab, with the search for lower states, in the DFT code (64 atoms): 211 s on 16 vCPUs (AMD EPYC).", "RPBE states of a free atom in the DFT code (1 atoms): 10 s on 8 vCPUs (AMD EPYC).", "RPBE points that settle a minimum, and its search for lower states, in the DFT code, 2 runs (65 atoms): 278 to 312 s each on 16 vCPUs (AMD EPYC, Intel Xeon).", "RPBE points that settle a saddle, and its search for lower states, in the DFT code (65 atoms): 249 s on 16 vCPUs (AMD EPYC)."]}